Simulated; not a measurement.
{"formula": "La8InGa2", "space_group": "Immm", "property": "electric field gradients and quadrupole couplings", "method": {"name": "r²SCAN", "program": "dft", "known_error": "In our tests on 74 crystals, 83 quadrupole couplings of various elements lay typically 10% from the measured ones, and within 25% four times in five, though small ones can be far off."}, "notes": ["The gradients are for atoms at rest. Vzz is the tensor's principal value of largest size. A coupling is the size of eQVzz/h, for the isotope's tabulated quadrupole moment Q (Stone, IAEA, INDC(NDS)-0833, 2021). A site's number counts its element's sites in the structure's order.", "Spin–orbit coupling is left out, which can move the gradients at and beside In. In our tests it moved some heavy elements' by next to nothing, and Bi's in Bi₂Se₃ by over half.", "At La1, La2, La3 and In, a coarser mesh of k-points may change the gradient by up to a quarter, or by 0.04 × 10²¹ V/m² where it is small."], "structure": {"cell": {"a": 5, "b": 8.861, "c": 15.545}, "sites": [["La", "4g", 0, 0.3327, 0], ["La", "4i", 0, 0, 0.1525], ["La", "8l", 0, 0.2237, 0.344], ["In", "2b", 0, 0.5, 0.5], ["Ga", "4j", 0.5, 0, 0.305]], "relaxed_in": "r²SCAN", "starting_structure": "a calculated one from the Alexandria database"}, "values": {"sites": {"La1": {"Vzz_1e21_V_per_m2": -6.19, "asymmetry": 0.26, "isotope": "139La", "quadrupole_coupling_size_MHz": 30.8, "highest_NQR_line_MHz": 6.57}, "La2": {"Vzz_1e21_V_per_m2": 18.5, "asymmetry": 0.36, "isotope": "139La", "quadrupole_coupling_size_MHz": 92.0, "highest_NQR_line_MHz": 19.5}, "La3": {"Vzz_1e21_V_per_m2": -5.25, "asymmetry": 0.34, "isotope": "139La", "quadrupole_coupling_size_MHz": 26.1, "highest_NQR_line_MHz": 5.54}, "In": {"Vzz_1e21_V_per_m2": -6.74, "asymmetry": 0.22, "isotope": "115In", "quadrupole_coupling_size_MHz": 126, "highest_NQR_line_MHz": 20.9}, "Ga": {"Vzz_1e21_V_per_m2": 3.63, "asymmetry": 0.39, "Vzz_axis": "along b", "isotope": "69Ga", "quadrupole_coupling_size_MHz": 15.0, "highest_NQR_line_MHz": 7.7}}}, "ground_state": {"method": "r²SCAN", "program": "dft", "energy_above_hull_meV_per_atom": 75, "magnetic_order": "none"}, "notes_on_the_results": {"notes": ["By Löwdin's projections, Ga's p orbital along the axis of Vzz holds 0.73 electrons, and the two across it 0.80 each on average. These counts move charge from anions to cations, so they compare only between sites with like neighbours, and to about 0.03 electron. In our tests an imbalance of under 0.2 electron followed the gradient poorly."]}, "run_times": {"this_property": ["r²SCAN single point with electric field gradients, 2 runs (11 atoms): 17 s (300 k-points) and 23 s (540 k-points) on 16 vCPUs (Intel Xeon).", "r²SCAN single point (11 atoms, 300 k-points): 24 s on 16 vCPUs (Intel Xeon).", "Together these used 17 vCPU-minutes."]}}